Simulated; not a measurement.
{"formula": "Zr2Ni4Al3", "space_group": "Cmce", "property": "electric field gradients and quadrupole couplings", "method": {"name": "r²SCAN", "program": "our DFT code", "known_error": "In our tests on 74 crystals, 83 quadrupole couplings of various elements lay typically 10% from the measured ones, and within 25% four times in five, though small ones can be far off."}, "notes": ["The gradients are for atoms at rest. Vzz is the tensor's principal value of largest size. A coupling is the size of eQVzz/h, for the isotope's tabulated quadrupole moment Q (Stone, IAEA, INDC(NDS)-0833, 2021). A site's number counts its element's sites in the structure's order."], "caution": "Some of these results are doubtful; see the notes after them.", "values": {"sites": {"Zr": {"Vzz_1e21_V_per_m2": 5.5, "asymmetry": 0.61, "isotope": "91Zr", "quadrupole_coupling_size_MHz": 23.4, "highest_NQR_line_MHz": 6.61}, "Ni1": {"Vzz_1e21_V_per_m2": 1.7, "asymmetry": 0.31, "isotope": "61Ni", "quadrupole_coupling_size_MHz": 6.66, "highest_NQR_line_MHz": 3.38}, "Ni2": {"Vzz_1e21_V_per_m2": 1.45, "asymmetry": 0.79, "isotope": "61Ni", "quadrupole_coupling_size_MHz": 5.66, "highest_NQR_line_MHz": 3.11}, "Al1": {"Vzz_1e21_V_per_m2": 1.52, "asymmetry": 0.57, "Vzz_axis": "at 82° to its shortest bond (to Ni)", "isotope": "27Al", "quadrupole_coupling_size_MHz": 5.38, "highest_NQR_line_MHz": 1.53}, "Al2": {"Vzz_1e21_V_per_m2": 1.44, "asymmetry": 0.05, "Vzz_axis": "at 90° to its shortest bond (to Ni)", "isotope": "27Al", "quadrupole_coupling_size_MHz": 5.09, "highest_NQR_line_MHz": 1.53}}}, "structure": {"cell": {"a": 5.173, "b": 14.478, "c": 6.901}, "sites": [["Zr", "8f", 0, 0.1024, 0.4086], ["Ni", "8e", 0.25, 0.4325, 0.25], ["Ni", "8f", 0, 0.1717, 0.0185], ["Al", "4a", 0, 0, 0], ["Al", "8e", 0.25, 0.2667, 0.25]], "relaxed_in": "r²SCAN", "starting_structure": "a calculated one from the Alexandria database"}, "ground_state": {"method": "r²SCAN", "program": "our DFT code", "energy_above_hull_meV_per_atom": 85, "magnetic_order": "none"}, "notes_on_the_results": {"notes": ["By Löwdin's projections, Al1's p orbital along the axis of Vzz holds 0.89 electrons, and the two across it 0.92 each on average; Al2's p orbital along the axis of Vzz holds 0.79 electrons, and the two across it 0.89 each on average. These counts move charge from anions to cations, so they compare only between sites with like neighbours, and to about 0.03 electron. In our tests an imbalance of under 0.2 electron followed the gradient poorly.", "The gradient at Ni1 and Ni2 is less sure than the known error says. In our repeats of gradients over 0.3 × 10²¹ V/m² that passed our other checks, our DFT code's and VASP's sizes differed by over a quarter at 17 of 48 sites of Ni and 12 of 44 of Ir, against 4% of all others.", "At Zr, Ni1 and Ni2, a coarser mesh of k-points may change the gradient by up to a quarter, or by 0.04 × 10²¹ V/m² where it is small."]}, "run_times": {"this_property": ["Our DFT code, r²SCAN single point with electric field gradients, 2 runs (18 atoms): 13 s (360 k-points) and 37 s (756 k-points) on 16 vCPUs (Intel Xeon).", "Our DFT code, r²SCAN single point (18 atoms, 360 k-points): 37 s on 16 vCPUs (Intel Xeon).", "Together these used 23 vCPU-minutes."]}}